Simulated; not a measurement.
{"formula": "C8H8N2O3", "space_group": "P-1", "property": "band gap", "method": {"name": "HSE06, without phonons or spin–orbit coupling, but for the values that name the coupling", "program": "dft", "known_error": ""}, "notes": ["Coordinates of k are in the reciprocal axes of the conventional cell."], "values": {"band_gap_eV": 3.93, "gap_type": "indirect", "valence_top_at": "zone-boundary point k = (0.5, 0, 0.5)", "conduction_bottom_at": "zone-boundary point k = (0, 0.5, 0)", "least_direct_gap_eV": 4.13, "least_direct_gap_at": "zone-boundary point k = (0.5, 0, 0.5)", "band_gap_with_spin_orbit_eV": 3.93}, "structure": {"cell": {"a": 4.417, "b": 8.608, "c": 10.603, "alpha": 70.96, "beta": 87.37, "gamma": 89.64}, "sites": [["C", "2i", 0.0113, 0.2345, 0.1542], ["C", "2i", 0.0857, 0.2171, 0.2854], ["C", "2i", 0.135, 0.1331, 0.0867], ["C", "2i", 0.25, 0.5864, 0.7774], ["C", "2i", 0.2899, 0.0996, 0.354], ["C", "2i", 0.3342, 0.0144, 0.1563], ["C", "2i", 0.413, -0.0011, 0.287], ["C", "2i", 0.4766, 0.4578, 0.7729], ["H", "2i", 0.0696, 0.6564, 0.5804], ["H", "2i", 0.0742, 0.1466, -0.0142], ["H", "2i", 0.1723, 0.3672, 0.5921], ["H", "2i", 0.1779, 0.658, 0.3826], ["H", "2i", 0.3023, 0.6032, 0.971], ["H", "2i", 0.3427, 0.0889, 0.4551], ["H", "2i", 0.43, 0.9284, 0.1105], ["H", "2i", 0.4267, 0.0955, 0.6651], ["O", "2i", 0.0006, 0.6893, 0.4282], ["O", "2i", 0.3682, 0.5994, 0.1272], ["O", "2i", 0.4921, 0.4244, 0.6661], ["N", "2i", 0.0807, 0.669, 0.6765], ["N", "2i", 0.1982, 0.6416, 0.8804]], "relaxed_in": "r²SCAN+rVV10", "starting_structure": "a measured one from the Crystallography Open Database"}, "ground_state": {"method": "r²SCAN+rVV10", "program": "dft", "energy_above_hull_meV_per_atom": 156, "band_gap_eV": 3.2, "magnetic_order": "none"}, "notes_on_the_results": {"notes": ["Spin–orbit coupling doesn't change the gap in r²SCAN on this structure, and so is taken not to change HSE06's."]}, "run_times": {"this_property": ["HSE06 single point with band energies (42 atoms, 20 k-points, bands at 7 k-points): 42 s on 16 vCPUs (Intel Xeon).", "r²SCAN single point, 2 runs (42 atoms): 9 s (30 k-points) and 23 s (112 k-points) on 16 vCPUs (Intel Xeon).", "r²SCAN single point with band energies, 3 runs (42 atoms, 30 k-points): from 14 s (bands at 60 k-points) to 22 s (bands at 111 k-points) on 16 vCPUs (Intel Xeon), summing to 53 s.", "r²SCAN+SOC single point with band energies (42 atoms, 30 k-points, with a search for the band edges over many further k-points): 34 s on 16 vCPUs (Intel Xeon).", "Together these used 43 vCPU-minutes.", "Of these, the runs added for a study of the band edges with spin–orbit coupling (methods run: r²SCAN, r²SCAN+SOC) used 32 vCPU-minutes.", "A calculation may also rest on runs that weren't added for it."]}}